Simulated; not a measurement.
{"formula": "Ba5Nb4O15", "space_group": "P-3m1", "property": "a calculation that gave no result", "of": "the paramagnet's gap, local moments and mass enhancement, from its d electrons' repulsion", "method": {"name": "DFT+DMFT, starting from the crystal as relaxed in r²SCAN", "program": "Quantum ESPRESSO 7.5", "settings": {"double_counting": "following", "kelvin": 600, "anion_u": true}, "in_general": "Dynamical mean-field theory solves open d shells' density–density repulsion by quantum Monte Carlo, without magnetic order, spin–orbit coupling or correlations between atoms. It starts from DFT, with a fixed U lowering anions' p levels. U is from linear response (±0.5 eV), and J 70% of the atom's. Gaps are mostly within 1 eV of measurement (Fe₂O₃'s is nearly doubled), γ within about threefold. Some Mott insulators stay metallic. Its bands are r²SCAN's, or PBEsol's if that loop fails, lets a d count run away or loses a high spin. In our tests its gaps on r²SCAN's and PBEsol's bands differed by up to about 0.8 eV, either way. On r²SCAN's its γ was lower in 9 of 10 metals, typically by 15%, and so further below measurement in 8. On r²SCAN's bands over a third of the high-spin oxides of Mn, Fe and Co didn't settle, and so got no values. On PBEsol's, the fluoride MnF₂'s gap is 2 to 4 eV too narrow. Quantum ESPRESSO gives the bands and U. TRIQS gives the orbitals and lattice sums, and w2dynamics the Monte Carlo, which TRIQS repeats. Our own scripts run the loop, fit the self-energy, and derive gaps, masses and γ."}, "notes": ["Its times may leave out other runs that it had begun."], "structure": {"cell": {"a": 5.811, "c": 11.821}, "sites": [["Ba", "1a", 0, 0, 0], ["Ba", "2d", "1/3", "2/3", 0.2083], ["Ba", "2d", "1/3", "2/3", 0.5708], ["Nb", "2c", 0, 0, 0.317], ["Nb", "2d", "1/3", "2/3", 0.8948], ["O", "3e", 0.5, 0, 0], ["O", "6i", 0.1634, 0.8366, 0.3871], ["O", "6i", 0.1696, 0.8304, 0.8082]], "relaxed_in": "r²SCAN", "starting_structure": "a measured one from the Crystallography Open Database"}, "notes_on_the_results": {"notes": ["In PBEsol without spin, the d shells of Nb1 and Nb2 have under 0.25 states in the nearest 1.5 eV of the filled bands or of the empty ones. That is this method's cut-off, so it finds no open shell to correlate."]}, "run_times": {"this_calculation": ["Quantum ESPRESSO, PBEsol ground state with its orbital projections (24 atoms): 28 s on 16 vCPUs (AMD EPYC)."]}}